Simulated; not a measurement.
{"material": "amorphous Fe₇₄P₁₈B₈", "nominal_atomic_percent": {"B": 8.0, "Fe": 74.0, "P": 18.0}, "how_its_cells_were_made": "The learned potential PET-OMat-S 1.0 cooled 4 melts of about 100 atoms (starting temperature 2400 to 2500 K) at 65 to 68 K/ps, with its pressure corrected to DFT's, to 45% of their starting temperature, and then to 300 K in a few ps. VASP, in r²SCAN at one k-point, with collinear spin from a ferromagnetic start, then relaxed each glass's atoms and volume at 0 K. So fast a quench leaves more disorder than a real glass has, and the composition may really crystallise or unmix.", "cell": "Number 4 of 4. One cell's values scatter about the glass's.", "atoms_in_the_cell": {"B": 8, "Fe": 74, "P": 18}, "structure": {"method": "A learned potential's quench, relaxed in r²SCAN by VASP.", "cubic_cell_side_angstrom": 10.406, "positions_angstrom": {"B": [[7.5, 7.42, 6.91], [0.22, 5.5, 2.77], [2.01, 8.8, 8.81], [8.78, 5.92, 7.01], [0.11, 9.57, 3.37], [5.77, 3.55, 3.81], [7.51, 0.94, 4.87], [8.08, 5.01, 0.72]], "Fe": [[3.83, 4.58, 3.41], [0.46, 4.22, 7.11], [6.29, 3.29, 7.95], [2.97, 6.98, 1.58], [6.7, 1.16, 9.06], [1.29, 6.4, 6.46], [2.59, 0.67, 1.25], [4.1, 7.34, 3.75], [6.56, 7.59, 3.38], [5.82, 5.55, 4.54], [6.48, 9.96, 3.64], [3.99, 6.24, 5.93], [1.15, 3.68, 3.58], [4.99, 2.48, 1.97], [0.06, 7.88, 4.62], [4.82, 0.65, 0.17], [10.27, 8.6, 9.38], [7.05, 0.27, 1.29], [10.28, 10.03, 1.29], [9.43, 3.82, 2.16], [1.34, 0.39, 9.41], [7.58, 2.97, 0.33], [4.22, 1.79, 8.13], [6.57, 4.56, 2.1], [1.15, 8.9, 7.02], [3.57, 9.31, 7.12], [6.7, 5.51, 6.81], [0.52, 7.56, 2.06], [9.05, 0.61, 9.69], [7.88, 9.16, 5.4], [1.58, 7.02, 9.97], [0.65, 1.19, 2.93], [8.72, 4.75, 9.02], [9.88, 10.37, 5.35], [7.51, 9.29, 7.89], [2.93, 1.58, 3.76], [6.78, 2.84, 5.57], [3.72, 9.03, 9.81], [10.09, 5.19, 4.88], [4.26, 4.57, 0.95], [2.35, 2.54, 6.29], [5.93, 0.36, 6.36], [5.84, 7.95, 5.67], [8.59, 3.84, 6.65], [0.65, 2.37, 0.59], [5.04, 8.66, 1.7], [9.14, 2.43, 4.73], [3.05, 7.08, 8.03], [1.59, 4.93, 1.38], [8.72, 8.45, 2.81], [4.22, 9.58, 4.58], [7.84, 4.42, 4.17], [10.4, 1.75, 7.32], [6.31, 5.08, 9.87], [8.75, 0.33, 3.3], [8.71, 6.09, 2.65], [5.31, 1.58, 4.28], [9.49, 7.88, 6.98], [1.85, 10.24, 5.12], [9.81, 6.12, 0.42], [2.85, 4.51, 7.77], [8.09, 1.18, 6.91], [8.01, 7.04, 9.01], [7.31, 2.27, 2.98], [4.71, 6.84, 10.14], [5.62, 7.59, 8.03], [6.41, 8.94, 10.12], [0.8, 4.39, 9.52], [7.12, 6.96, 0.96], [2.22, 9.13, 3.01], [8.19, 6.72, 5.04], [1.89, 6.24, 3.83], [2.99, 2.76, 10.22], [4.55, 3.7, 5.76]], "P": [[0.79, 1.87, 5.1], [2.93, 5.28, 9.83], [5.28, 9.93, 8.45], [2.65, 3.01, 2.02], [4.87, 5.37, 8.02], [10.37, 6.34, 8.42], [3.82, 1.05, 5.9], [9.72, 10.06, 7.7], [9.07, 1.62, 1.47], [4.55, 0.31, 2.51], [1.79, 2.48, 8.39], [2.5, 8.03, 5.31], [5.3, 2.9, 10.07], [2.35, 4.58, 5.45], [8.6, 2.58, 8.65], [1.79, 8.97, 0.62], [5.17, 6.3, 2.02], [8.58, 8.65, 0.48]]}}, "density": {"method": "The volume that VASP's r²SCAN gave after the learned potential's quench.", "known_error": "Against 31 measured amorphous metals it was 3% high on average, and its root-mean-square error in a change was 9%.", "g_per_cm3": 7.04}}